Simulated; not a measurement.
{"formula": "NiIr", "space_group": "R-3m", "property": "Mössbauer parameters", "of": {"nucleus": "193Ir"}, "method": {"name": "r²SCAN", "program": "dft", "known_error": "These runs use the DFT code's usual PAW data, as the ground state did."}, "notes": ["The hyperfine field rests on the calculated magnetic order, leaves out its orbital and dipolar parts, which can be as large, and isn't given as a value. It has hardly been tested at this nucleus, and may be several times off.", "Spin–orbit coupling is left out, which can move the gradients at and beside Ir. In our tests it moved some heavy elements' by next to nothing, and Bi's in Bi₂Se₃ by over half.", "The gradients are those of the magnetic state, whose order, uneven filling of the orbitals or slight distortion can give a site a gradient or an asymmetry that the structure's symmetry forbids.", "The remaining notes are on the crystal's structure and ground state.", "r²SCAN can give a metal moments that are too large, or that the real one lacks, and can choose the wrong order."], "caution": "The crystal's structure or ground state is in some doubt; see the notes after the results.", "values": {"sites": {"Ir": {"isomer_shift_mm_per_s": 0.71, "quadrupole_splitting_mm_per_s": 0.87, "Vzz_1e21_V_per_m2": 5.61, "asymmetry": 0, "Vzz_axis": "along c", "contact_hyperfine_field_T": null}}}, "structure": {"cell": {"a": 2.651, "c": 12.544}, "sites": [["Ni", "3a", 0, 0, 0], ["Ir", "3b", 0, 0, 0.5]], "relaxed_in": "r²SCAN", "starting_structure": "a calculated one from the Materials Project"}, "ground_state": {"method": "r²SCAN", "program": "dft", "energy_above_hull_meV_per_atom": 42, "magnetic_order": "ferromagnetic", "kind_of_order_is_decided_in_this_method": false}, "notes_on_the_results": {"notes": ["The parameters are for atoms at rest. Velocities are for the γ ray of 73 keV. The splitting has the sign of eQVzz, for the ground level's tabulated quadrupole moment Q of +751 mb (Stone, IAEA, INDC(NDS)-0833, 2021).", "At Ir, a coarser mesh of k-points changes the quadrupole splitting by 0.04 mm/s.", "At Ir the calculation gives a contact hyperfine field of −29.7 T, counted as positive along the crystal's net spin moment.", "By Löwdin's projections in the DFT code, Ir's d orbitals hold 7.96 electrons, and dxy + dx²−y² − (dxz + dyz)/2 − dz² is −0.20, with z along the axis of Vzz. These counts move charge from anions to cations, so they compare only between sites with like neighbours, and to about 0.03 electron. A positive imbalance makes Vzz more positive, but uneven p orbitals, which aren't counted, often outweigh it.", "The isomer shift is against Ir metal, from the density at the nucleus by a straight line that is fitted to the measured shifts of 7 sites. So few sites make the known error itself unsure, and five of them are complex ions, which we calculated in salts of our own choice.", "The remaining notes are on the crystal's structure and ground state.", "The crystal lies 42 meV per atom above another structure of this formula, one from Alexandria in space group I4_1/amd.", "The magnetic order is undecided, since the lowest states are too close to rank with confidence."]}, "run_times": {"this_property": ["r²SCAN single point with electric field gradients (2 atoms, 42,592 k-points, spin-polarised): 70 s on 16 vCPUs (Intel Xeon).", "r²SCAN single point with electric field gradients on a coarser k-mesh as a check (2 atoms, 16,384 k-points, spin-polarised): 66 s on 4 vCPUs (Intel Xeon).", "r²SCAN single point (2 atoms, 10,976 k-points, spin-polarised): 67 s on 4 vCPUs (AMD EPYC).", "Together these used 28 vCPU-minutes."]}}